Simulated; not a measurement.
{"series": "the reactions of one O vacancy (at O100, a vacancy of O) in a stack of HfO₂/SiO₂ on Si(110), by the reagent", "what_changes": "the reagent", "about": "These values are gathered from the members' own records, and the series may have further members that aren't given here. A pair of members is compared in the methods that have both. The methods disagree on it if two put it in opposite orders, each by more than any stated margin, and it's otherwise too close to tell if one is within that margin. Signs are counted likewise. A percentage is null where the mean size is within the margin. Agreement between methods doesn't show that they're right.", "quantities": [{"quantity": "the barrier from the start, in eV", "methods_and_checks": ["Plane-wave PAW DFT, with waves that fade out about a cutoff of 510 eV and end at 561, the one k-point (¼, ¼, ¼) and 0.01 eV of Gaussian smearing. A learned potential proposed each route, and r²SCAN and HSE06 each relaxed its ends and its elastic band, unless a member's note says otherwise. The other hybrids are single points on HSE06's path, and the other functionals on r²SCAN's. Each member has its own lowest route, so the partner atoms can differ, as well as what the series changes. A route has a start and an end. Each is this route's own local minimum, with the reactants or the products side by side, and their lowest form can lie well under it. A site alone was relaxed once from the clean stack's structure, with no search for lower forms. Against 10 measured activation energies of H₂'s reaction with dangling bonds and of the H's loss, with zero-point terms, HSE06 was 0.35 eV off on average (16% of their size). That missed our marks, but beat predicting no change between like cases. The others' mean misses were: HISS 0.36 eV (17%), r²SCAN 0.39 eV (18%). At the Si and Ge of a channel, its barriers counted from H₂ in the gas were on average 0.33 eV too low (21%), and its energies to free an H atom 0.48 eV too high (18%). Some of the measured barriers count from H₂ dissolved in the oxide, which could move that first error by 0.1 eV (6%) either way. Those are all in Si, SiGe, SiC or SiO₂, and no other material's, passivant's or step's energy was checked."], "members": [{"member": "HF", "note": "The step is Si–Si + HF → Si–F + H–Si.", "HSE06": 0.28, "HISS": 0.33, "r²SCAN": 0.22, "r²SCAN+rVV10": 0.22, "RPBE": 0.19}, {"member": "H₂", "note": "The step is Si–Si + H₂ → Si–H + H–Si.", "HSE06": 1.27, "HISS": 1.42, "r²SCAN": 1.18, "r²SCAN+rVV10": 1.17, "RPBE": 1.09}, {"member": "H₂O", "note": "The step is Si–Si + H₂O → Si–OH + H–Si. In HSE06 the path passes a well of at least 0.86 eV, so it is more than one step, and only one of its tops was climbed. In r²SCAN the path passes a well of at least 0.77 eV, so it is more than one step, and only one of its tops was climbed.", "HSE06": 3.14, "HISS": 3.4, "r²SCAN": 3.01, "r²SCAN+rVV10": 3.01, "RPBE": 2.91}], "agreement": {"margin": 0.05, "all methods": {"on_each_member's_sign": {"agree": 3, "disagree": 0}, "on_each_pair's_order": {"agree": 3, "disagree": 0}}, "HISS against HSE06": {"on_each_member's_sign": {"agree": 3, "disagree": 0}, "on_each_pair's_order": {"agree": 3, "disagree": 0}, "mean_difference": 0.153, "mean_absolute_difference_as_percent_of_the_mean_size": 9.8, "mean_absolute_difference_in_changes_between_members_as_percent_of_their_mean_size": 7.3}, "r²SCAN against HSE06": {"on_each_member's_sign": {"agree": 3, "disagree": 0}, "on_each_pair's_order": {"agree": 3, "disagree": 0}, "mean_difference": -0.0933, "mean_absolute_difference_as_percent_of_the_mean_size": 6.0, "mean_absolute_difference_in_changes_between_members_as_percent_of_their_mean_size": 2.4}, "r²SCAN+rVV10 against HSE06": {"on_each_member's_sign": {"agree": 3, "disagree": 0}, "on_each_pair's_order": {"agree": 3, "disagree": 0}, "mean_difference": -0.0967, "mean_absolute_difference_as_percent_of_the_mean_size": 6.2, "mean_absolute_difference_in_changes_between_members_as_percent_of_their_mean_size": 2.4}, "RPBE against HSE06": {"on_each_member's_sign": {"agree": 3, "disagree": 0}, "on_each_pair's_order": {"agree": 3, "disagree": 0}, "mean_difference": -0.167, "mean_absolute_difference_as_percent_of_the_mean_size": 10.7, "mean_absolute_difference_in_changes_between_members_as_percent_of_their_mean_size": 4.9}}}, {"quantity": "the reverse barrier, in eV", "methods_and_checks": ["Plane-wave PAW DFT, with waves that fade out about a cutoff of 510 eV and end at 561, the one k-point (¼, ¼, ¼) and 0.01 eV of Gaussian smearing. A learned potential proposed each route, and r²SCAN and HSE06 each relaxed its ends and its elastic band, unless a member's note says otherwise. The other hybrids are single points on HSE06's path, and the other functionals on r²SCAN's. Each member has its own lowest route, so the partner atoms can differ, as well as what the series changes. A route has a start and an end. Each is this route's own local minimum, with the reactants or the products side by side, and their lowest form can lie well under it. A site alone was relaxed once from the clean stack's structure, with no search for lower forms. Against 10 measured activation energies of H₂'s reaction with dangling bonds and of the H's loss, with zero-point terms, HSE06 was 0.35 eV off on average (16% of their size). That missed our marks, but beat predicting no change between like cases. The others' mean misses were: HISS 0.36 eV (17%), r²SCAN 0.39 eV (18%). At the Si and Ge of a channel, its barriers counted from H₂ in the gas were on average 0.33 eV too low (21%), and its energies to free an H atom 0.48 eV too high (18%). Some of the measured barriers count from H₂ dissolved in the oxide, which could move that first error by 0.1 eV (6%) either way. Those are all in Si, SiGe, SiC or SiO₂, and no other material's, passivant's or step's energy was checked."], "members": [{"member": "HF", "note": "The step is Si–Si + HF → Si–F + H–Si.", "HSE06": 2.53, "HISS": 2.79, "r²SCAN": 2.56, "r²SCAN+rVV10": 2.53, "RPBE": 2.31}, {"member": "H₂", "note": "The step is Si–Si + H₂ → Si–H + H–Si.", "HSE06": 1.97, "HISS": 2.19, "r²SCAN": 1.91, "r²SCAN+rVV10": 1.89, "RPBE": 1.78}, {"member": "H₂O", "note": "The step is Si–Si + H₂O → Si–OH + H–Si. In HSE06 the path passes a well of at least 0.86 eV, so it is more than one step, and only one of its tops was climbed. In r²SCAN the path passes a well of at least 0.77 eV, so it is more than one step, and only one of its tops was climbed.", "HSE06": 3.77, "HISS": 4.13, "r²SCAN": 3.67, "r²SCAN+rVV10": 3.66, "RPBE": 3.33}], "agreement": {"margin": 0.05, "all methods": {"on_each_member's_sign": {"agree": 3, "disagree": 0}, "on_each_pair's_order": {"agree": 3, "disagree": 0}}, "HISS against HSE06": {"on_each_member's_sign": {"agree": 3, "disagree": 0}, "on_each_pair's_order": {"agree": 3, "disagree": 0}, "mean_difference": 0.28, "mean_absolute_difference_as_percent_of_the_mean_size": 10.2, "mean_absolute_difference_in_changes_between_members_as_percent_of_their_mean_size": 7.8}, "r²SCAN against HSE06": {"on_each_member's_sign": {"agree": 3, "disagree": 0}, "on_each_pair's_order": {"agree": 3, "disagree": 0}, "mean_difference": -0.0433, "mean_absolute_difference_as_percent_of_the_mean_size": 2.3, "mean_absolute_difference_in_changes_between_members_as_percent_of_their_mean_size": 7.2}, "r²SCAN+rVV10 against HSE06": {"on_each_member's_sign": {"agree": 3, "disagree": 0}, "on_each_pair's_order": {"agree": 3, "disagree": 0}, "mean_difference": -0.0633, "mean_absolute_difference_as_percent_of_the_mean_size": 2.3, "mean_absolute_difference_in_changes_between_members_as_percent_of_their_mean_size": 6.1}, "RPBE against HSE06": {"on_each_member's_sign": {"agree": 3, "disagree": 0}, "on_each_pair's_order": {"agree": 3, "disagree": 0}, "mean_difference": -0.283, "mean_absolute_difference_as_percent_of_the_mean_size": 10.3, "mean_absolute_difference_in_changes_between_members_as_percent_of_their_mean_size": 13.9}}}, {"quantity": "the reaction energy, in eV", "methods_and_checks": ["Plane-wave PAW DFT, with waves that fade out about a cutoff of 510 eV and end at 561, the one k-point (¼, ¼, ¼) and 0.01 eV of Gaussian smearing. A learned potential proposed each route, and r²SCAN and HSE06 each relaxed its ends and its elastic band, unless a member's note says otherwise. The other hybrids are single points on HSE06's path, and the other functionals on r²SCAN's. Each member has its own lowest route, so the partner atoms can differ, as well as what the series changes. A route has a start and an end. Each is this route's own local minimum, with the reactants or the products side by side, and their lowest form can lie well under it. A site alone was relaxed once from the clean stack's structure, with no search for lower forms. Against 10 measured activation energies of H₂'s reaction with dangling bonds and of the H's loss, with zero-point terms, HSE06 was 0.35 eV off on average (16% of their size). That missed our marks, but beat predicting no change between like cases. The others' mean misses were: HISS 0.36 eV (17%), r²SCAN 0.39 eV (18%). At the Si and Ge of a channel, its barriers counted from H₂ in the gas were on average 0.33 eV too low (21%), and its energies to free an H atom 0.48 eV too high (18%). Some of the measured barriers count from H₂ dissolved in the oxide, which could move that first error by 0.1 eV (6%) either way. Those are all in Si, SiGe, SiC or SiO₂, and no other material's, passivant's or step's energy was checked."], "members": [{"member": "HF", "note": "The step is Si–Si + HF → Si–F + H–Si.", "HSE06": -2.25, "HISS": -2.46, "r²SCAN": -2.33, "r²SCAN+rVV10": -2.3, "RPBE": -2.12}, {"member": "H₂", "note": "The step is Si–Si + H₂ → Si–H + H–Si.", "HSE06": -0.7, "HISS": -0.77, "r²SCAN": -0.73, "r²SCAN+rVV10": -0.71, "RPBE": -0.69}, {"member": "H₂O", "note": "The step is Si–Si + H₂O → Si–OH + H–Si. In HSE06 the path passes a well of at least 0.86 eV, so it is more than one step, and only one of its tops was climbed. In r²SCAN the path passes a well of at least 0.77 eV, so it is more than one step, and only one of its tops was climbed.", "HSE06": -0.63, "HISS": -0.73, "r²SCAN": -0.66, "r²SCAN+rVV10": -0.65, "RPBE": -0.42}], "agreement": {"margin": 0.05, "all methods": {"on_each_member's_sign": {"agree": 3, "disagree": 0}, "on_each_pair's_order": {"agree": 2, "disagree": 0, "too_close_to_tell": 1}}, "HISS against HSE06": {"on_each_member's_sign": {"agree": 3, "disagree": 0}, "on_each_pair's_order": {"agree": 2, "disagree": 0, "too_close_to_tell": 1}, "mean_difference": -0.127, "mean_absolute_difference_as_percent_of_the_mean_size": 10.6, "mean_absolute_difference_in_changes_between_members_as_percent_of_their_mean_size": 8.6}, "r²SCAN against HSE06": {"on_each_member's_sign": {"agree": 3, "disagree": 0}, "on_each_pair's_order": {"agree": 3, "disagree": 0}, "mean_difference": -0.0467, "mean_absolute_difference_as_percent_of_the_mean_size": 3.9, "mean_absolute_difference_in_changes_between_members_as_percent_of_their_mean_size": 3.1}, "r²SCAN+rVV10 against HSE06": {"on_each_member's_sign": {"agree": 3, "disagree": 0}, "on_each_pair's_order": {"agree": 3, "disagree": 0}, "mean_difference": -0.0267, "mean_absolute_difference_as_percent_of_the_mean_size": 2.2, "mean_absolute_difference_in_changes_between_members_as_percent_of_their_mean_size": 2.5}, "RPBE against HSE06": {"on_each_member's_sign": {"agree": 3, "disagree": 0}, "on_each_pair's_order": {"agree": 3, "disagree": 0}, "mean_difference": 0.117, "mean_absolute_difference_as_percent_of_the_mean_size": 9.8, "mean_absolute_difference_in_changes_between_members_as_percent_of_their_mean_size": 12.3}}}, {"quantity": "the top's height over the separated reactants, with the site neutral, any molecule in the gas and any carrier at the band edge of Si, in eV", "methods_and_checks": ["Plane-wave PAW DFT, with waves that fade out about a cutoff of 510 eV and end at 561, the one k-point (¼, ¼, ¼) and 0.01 eV of Gaussian smearing. A learned potential proposed each route, and r²SCAN and HSE06 each relaxed its ends and its elastic band, unless a member's note says otherwise. The other hybrids are single points on HSE06's path, and the other functionals on r²SCAN's. Each member has its own lowest route, so the partner atoms can differ, as well as what the series changes. A route has a start and an end. Each is this route's own local minimum, with the reactants or the products side by side, and their lowest form can lie well under it. A site alone was relaxed once from the clean stack's structure, with no search for lower forms. Against 10 measured activation energies of H₂'s reaction with dangling bonds and of the H's loss, with zero-point terms, HSE06 was 0.35 eV off on average (16% of their size). That missed our marks, but beat predicting no change between like cases. The others' mean misses were: HISS 0.36 eV (17%), r²SCAN 0.39 eV (18%). At the Si and Ge of a channel, its barriers counted from H₂ in the gas were on average 0.33 eV too low (21%), and its energies to free an H atom 0.48 eV too high (18%). Some of the measured barriers count from H₂ dissolved in the oxide, which could move that first error by 0.1 eV (6%) either way. Those are all in Si, SiGe, SiC or SiO₂, and no other material's, passivant's or step's energy was checked."], "members": [{"member": "HF", "note": "The step is Si–Si + HF → Si–F + H–Si.", "HSE06": 1.59, "HISS": 1.68, "r²SCAN": 1.35, "r²SCAN+rVV10": 1.18, "RPBE": 1.88}, {"member": "H₂", "note": "The step is Si–Si + H₂ → Si–H + H–Si.", "HSE06": 2.08, "HISS": 2.2, "r²SCAN": 1.99, "r²SCAN+rVV10": 1.89, "RPBE": 2.22}, {"member": "H₂O", "note": "The step is Si–Si + H₂O → Si–OH + H–Si. In HSE06 the path passes a well of at least 0.86 eV, so it is more than one step, and only one of its tops was climbed. In r²SCAN the path passes a well of at least 0.77 eV, so it is more than one step, and only one of its tops was climbed.", "HSE06": 3.22, "HISS": 3.39, "r²SCAN": 2.84, "r²SCAN+rVV10": 2.61, "RPBE": 3.48}], "agreement": {"margin": 0.05, "all methods": {"on_each_member's_sign": {"agree": 3, "disagree": 0}, "on_each_pair's_order": {"agree": 3, "disagree": 0}}, "HISS against HSE06": {"on_each_member's_sign": {"agree": 3, "disagree": 0}, "on_each_pair's_order": {"agree": 3, "disagree": 0}, "mean_difference": 0.127, "mean_absolute_difference_as_percent_of_the_mean_size": 5.5, "mean_absolute_difference_in_changes_between_members_as_percent_of_their_mean_size": 4.9}, "r²SCAN against HSE06": {"on_each_member's_sign": {"agree": 3, "disagree": 0}, "on_each_pair's_order": {"agree": 3, "disagree": 0}, "mean_difference": -0.237, "mean_absolute_difference_as_percent_of_the_mean_size": 10.3, "mean_absolute_difference_in_changes_between_members_as_percent_of_their_mean_size": 17.8}, "r²SCAN+rVV10 against HSE06": {"on_each_member's_sign": {"agree": 3, "disagree": 0}, "on_each_pair's_order": {"agree": 3, "disagree": 0}, "mean_difference": -0.403, "mean_absolute_difference_as_percent_of_the_mean_size": 17.6, "mean_absolute_difference_in_changes_between_members_as_percent_of_their_mean_size": 25.8}, "RPBE against HSE06": {"on_each_member's_sign": {"agree": 3, "disagree": 0}, "on_each_pair's_order": {"agree": 3, "disagree": 0}, "mean_difference": 0.23, "mean_absolute_difference_as_percent_of_the_mean_size": 10.0, "mean_absolute_difference_in_changes_between_members_as_percent_of_their_mean_size": 9.2}}}]}